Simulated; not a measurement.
{"formula": "CoFeS4", "space_group": "P2_1/c", "property": "orbital make-up of the electronic states", "method": {"name": "r²SCAN, with Löwdin's projections of the states", "program": "our DFT code", "known_error": "In our tests on 61 crystals, our DFT code and VASP agreed within 0.05 eV on a centre and 1 point on a share nine times in ten, but another choice of orbitals often changes a share by 10 to 60% of itself, and typically moves a centre by 0.1 eV, or by 0.3 for an early metal's d and 0.7 for a metal's p."}, "notes": ["Our DFT code projects the states on free atoms' orbitals, made orthogonal by Löwdin's method, and our own script averages over energy, so counts and shares are approximate.", "A shell's centre is the mean energy of the middle 80% of its filled states, over all its element's atoms, and its marks are the means around their 10% and 90% points. Its count includes its share of the bonds, so a formally empty shell has one too.", "Energies are from the Fermi level, and states are counted down to −12 eV, or −17 for S 3p. A shell may have gaps between its marks, so its centre is a mean and needn't be a level. Weight in a distant band can pull a mark far out, and the centre too.", "Densities of states are of both spins, and are converged to about 5%, except beside narrow peaks and in dips. Those at the Fermi level are averaged over about 0.1 eV, so beside a steep edge they take in its tail.", "The rest of the states lies in shells that aren't named, such as most elements' outer s, or in no orbital, as between the atoms. Most metals' empty p shells aren't projected on, so their neighbours' counts and shares take in part of that weight.", "The remaining notes are on the crystal's structure and ground state.", "Without a U, r²SCAN can turn an insulating sulfide or selenide with moments into a metal, as r²SCAN did GaV₄S₈ in our tests, though most such metals had no gap in HSE06 either.", "r²SCAN can give a metal moments that are too large, or that the real one lacks, and can choose the wrong order."], "structure": {"cell": {"a": 5.448, "b": 5.474, "c": 5.482, "beta": 90.3}, "sites": [["Co", "2a", 0, 0, 0], ["Fe", "2d", 0.5, 0, 0.5], ["S", "4e", 0.116, 0.1094, 0.6075], ["S", "4e", 0.3912, 0.6156, 0.6153]], "relaxed_in": "r²SCAN", "starting_structure": "a calculated one from the Materials Project"}, "values": {"filled_shells": {"Co 3d": {"electrons_per_atom": 7.7, "centre_eV": -2.18, "lower_mark_eV": -4.9, "upper_mark_eV": -1.1}, "Fe 3d": {"electrons_per_atom": 6.9, "centre_eV": -2.09, "lower_mark_eV": -5.1, "upper_mark_eV": -1.3}, "S 3p": {"electrons_per_atom": 4.3, "centre_eV": -5.41, "lower_mark_eV": -8.7, "upper_mark_eV": -2.6}}, "states_at_the_fermi_level_per_eV_per_atom": 0.25, "mean_states_per_eV_per_atom_in_ranges_from_the_fermi_level": {"−1.5 to 0 eV": 0.56, "−0.3 to 0 eV": 0.27, "0 to 0.3 eV": 0.25, "0 to 1.5 eV": 0.47}, "shares_at_the_fermi_level_percent": {"Co 3d": 37, "S 3p": 33, "Fe 3d": 23, "the rest": 7}, "states_at_the_fermi_level_per_eV_per_atom_of_its_element": {"Co 3d": 0.56, "Fe 3d": 0.35, "S 3p": 0.13}}, "ground_state": {"method": "r²SCAN", "program": "our DFT code", "energy_above_hull_meV_per_atom": 20, "magnetic_order": "ferromagnetic"}, "notes_on_the_results": {"notes": ["Within 1.5 eV of the Fermi level the density of states, per eV and atom and averaged over about 0.1 eV, is highest (2.11) at the lower end of that range. Unaveraged, it is under 0.002, as in a gap or a very light band, from about −0.97 to −0.62 eV."]}, "run_times": {"this_property": ["Our DFT code, r²SCAN single point with density of states (12 atoms, 7×7×7 k-mesh, 12×12×12 k-mesh for the density of states, spin-polarised): 68 s on 16 vCPUs (AMD EPYC)."]}}